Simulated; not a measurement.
{"material": "NiAl(110) on PtSi(210) (MnP structure)", "family": "metal films on ceramics with which they would react", "design": {"metal": "NiAl(110)", "substrate": "PtSi(210)"}, "interface": "NiAl(110) on PtSi(210) (MnP structure)", "metal_structure": "caesium chloride", "model": "A clean film on a clean face, at 0 K. It is strained to a common cell with at least six of its atoms to a layer, and never to a smaller one or a multiple of that, even where the two lattices match, so it usually meets the face at many different sites. The work of adhesion is the work to part them, or twice the metal's surface energy if that is less. The contact angle follows from it by the Young–Dupré equation.", "method": "r²SCAN+rVV10 with PAW at 450 eV, in the DFT code. The learned potential PET-MAD searched for the face's reconstruction and the film's placing, and DFT relaxed the lowest that it found, with the ceramic's lower half held and the film's outer layers rigid. There is no dipole correction. Each material's crystal and surface energy, and an insulator's band edges, were calculated once beforehand, and aren't among this design's timed runs.", "check_against_measurements": {"summary": "This method failed its check. On 45 pairs that would react, changes in the work of adhesion were 1.3 J/m² from those of liquid drops, mostly read at second hand, where 0.45 was allowed and predicting none gives 0.94. Under half of the large changes had the right sign. The drops' works were divided by 0.78, for temperature. A real drop lies on the products of its reaction, while this film lies on the unreacted crystal. The angle was not scored, and the height and any barrier are unchecked.", "properties": {}}, "warnings": ["The film is perfectly ordered, and none of its elements is let gather at a face. Its contact angle is only formal."], "work_of_adhesion_J_per_m2": 2.62, "work_to_part_J_per_m2": 2.62, "work_to_part_before_sides_relax_J_per_m2": 3.06, "work_to_part_by_PET_MAD_J_per_m2": 2.0, "given_back_as_sides_relax_J_per_m2": {"film": 0.15, "ceramic": 0.29}, "contact_angle_degrees": 72, "metal_surface_energy_J_per_m2": 2.0, "ceramic_surface_energy_mean_of_both_faces_J_per_m2": 1.63, "first_layer_above_highest_ceramic_atom_angstrom": 1.79, "first_layer_to_nearest_ceramic_atom": {"Al–Si": {"least_angstrom": 2.48, "mean_angstrom": 2.73, "film_atoms": 9, "film_atoms_near_the_least": 7, "near_means_within_angstrom": 0.35}, "Al–Pt": {"least_angstrom": 2.46, "mean_angstrom": 2.71, "film_atoms": 9, "film_atoms_near_the_least": 7, "near_means_within_angstrom": 0.35}, "Ni–Si": {"least_angstrom": 2.17, "mean_angstrom": 2.77, "film_atoms": 9, "film_atoms_near_the_least": 4, "near_means_within_angstrom": 0.35}, "Ni–Pt": {"least_angstrom": 2.58, "mean_angstrom": 2.84, "film_atoms": 9, "film_atoms_near_the_least": 7, "near_means_within_angstrom": 0.35}}, "in_the_top_angstrom_of_a_cell_of_the_bare_face": "2 Si and 2 Pt", "area_angstrom2": 108.2, "film_principal_strains": [0.064, -0.0209], "angle_as_laid_between_film_shortest_in_plane_bond_and_face_shortest_repeat_degrees": 37.5, "k_mesh": [3, 2, 1], "crystals": ["PtSi is indexed in Pnma, with a = 5.602 Å, b = 3.598 Å, c = 5.934 Å, as DFT relaxed it. It started from the Crystallography Open Database's entry 2106969, which PET-MAD relaxed first.", "NiAl is indexed in Pm-3m, with a = 2.857 Å, as DFT relaxed it. It started from the Crystallography Open Database's entry 9008802, which PET-MAD relaxed first."], "structure_relaxed_by_PET_MAD": {"cell_angstrom": [[-9.12, 0.0, 0.0], [0.0, -11.868, 0.0], [0.0, 0.0, 27.042]], "elements": ["Si", "Si", "Si", "Si", "Pt", "Pt", "Pt", "Pt", "Pt", "Pt", "Pt", "Pt", "Si", "Si", "Si", "Si", "Si", "Si", "Si", "Si", "Pt", "Pt", "Pt", "Pt", "Pt", "Pt", "Pt", "Pt", "Si", "Si", "Si", "Si", "Si", "Si", "Si", "Si", "Pt", "Pt", "Pt", "Pt", "Pt", "Pt", "Pt", "Pt", "Si", "Si", "Si", "Si", "Si", "Si", "Si", "Si", "Pt", "Pt", "Pt", "Pt", "Pt", "Pt", "Pt", "Pt", "Si", "Si", "Si", "Si", "Al", "Al", "Al", "Al", "Al", "Al", "Al", "Al", "Al", "Ni", "Ni", "Ni", "Ni", "Ni", "Ni", "Ni", "Ni", "Ni", "Al", "Al", "Al", "Al", "Al", "Al", "Al", "Al", "Al", "Ni", "Ni", "Ni", "Ni", "Ni", "Ni", "Ni", "Ni", "Ni", "Al", "Al", "Al", "Al", "Al", "Al", "Al", "Al", "Al", "Ni", "Ni", "Ni", "Ni", "Ni", "Ni", "Ni", "Ni", "Ni", "Al", "Al", "Al", "Al", "Al", "Al", "Al", "Al", "Al", "Ni", "Ni", "Ni", "Ni", "Ni", "Ni", "Ni", "Ni", "Ni"], "positions_angstrom": [[-1.328, -2.23, 5.5], [-1.328, -8.164, 5.5], [-5.888, -0.741, 5.501], [-5.888, -6.675, 5.501], [-3.506, -1.153, 5.881], [-3.506, -7.087, 5.881], [-8.067, -1.817, 5.883], [-8.067, -7.752, 5.883], [-4.966, -4.889, 6.846], [-4.966, -10.823, 6.846], [-0.406, -4.015, 6.846], [-0.406, -9.949, 6.846], [-2.42, -5.294, 6.981], [-2.42, -11.229, 6.981], [-6.98, -3.608, 6.982], [-6.98, -9.543, 6.982], [-8.96, -0.367, 7.447], [-8.96, -6.301, 7.447], [-4.399, -2.604, 7.444], [-4.399, -8.538, 7.444], [-6.331, -1.231, 8.015], [-6.331, -7.165, 8.015], [-1.772, -1.738, 8.015], [-1.772, -7.672, 8.015], [-7.828, -4.789, 8.986], [-7.828, -10.723, 8.986], [-3.268, -4.112, 8.986], [-3.268, -10.047, 8.986], [-5.278, -5.445, 9.333], [-5.278, -11.379, 9.333], [-0.718, -3.456, 9.333], [-0.718, -9.39, 9.333], [-7.169, -2.549, 9.81], [-7.174, -8.465, 9.791], [-2.621, -0.443, 9.798], [-2.67, -6.415, 9.784], [-0.039, -1.142, 10.084], [0.002, -7.124, 10.182], [-4.633, -1.836, 10.086], [-4.66, -7.716, 10.252], [-1.488, -4.828, 11.118], [-1.559, -10.645, 11.182], [-6.137, -4.241, 11.216], [-6.036, -10.05, 11.191], [-8.028, -5.739, 11.798], [-8.093, -11.384, 11.599], [-3.529, -3.487, 11.532], [-3.544, -9.292, 11.739], [-5.474, -0.575, 11.969], [-5.436, -6.492, 12.256], [-0.89, -2.458, 11.942], [-0.888, -8.272, 12.108], [-2.898, -1.247, 12.184], [-2.948, -7.056, 12.488], [-7.496, -1.787, 12.234], [-7.262, -7.562, 13.294], [-4.396, -4.643, 13.401], [-4.278, -10.923, 13.343], [-8.937, -4.06, 13.295], [-9.051, -10.022, 13.376], [-1.929, -5.2, 13.569], [-1.85, -11.538, 13.58], [-6.467, -3.273, 13.69], [-6.58, -9.885, 13.58], [-11.449, -7.205, 15.288], [-7.418, -5.815, 15.23], [-12.381, -4.484, 15.631], [-10.421, -9.79, 15.519], [-6.253, -8.378, 15.566], [-9.237, -12.385, 15.446], [-14.465, -11.155, 15.571], [-8.384, -15.051, 15.556], [-13.384, -13.786, 15.386], [-13.978, -6.425, 15.492], [-9.922, -5.212, 15.521], [-5.749, -3.887, 15.654], [-12.887, -9.183, 15.515], [-8.901, -7.89, 15.463], [-11.964, -11.797, 15.544], [-7.707, -10.483, 15.55], [-10.844, -14.32, 15.466], [-6.749, -13.253, 15.436], [-13.39, -7.809, 17.453], [-9.329, -6.527, 17.466], [-14.383, -5.22, 17.554], [-12.396, -10.442, 17.528], [-8.336, -9.132, 17.5], [-11.351, -13.097, 17.499], [-7.294, -11.812, 17.499], [-10.358, -3.843, 17.506], [-6.313, -14.408, 17.535], [-11.804, -5.865, 17.503], [-7.823, -4.562, 17.459], [-12.917, -15.06, 17.533], [-10.88, -8.466, 17.462], [-6.827, -7.121, 17.5], [-9.826, -11.117, 17.506], [-5.847, -9.794, 17.522], [-8.842, -13.74, 17.515], [-13.854, -12.456, 17.497], [-11.361, -7.161, 19.522], [-7.308, -5.843, 19.522], [-12.374, -4.524, 19.522], [-10.348, -9.799, 19.522], [-6.294, -8.48, 19.522], [-9.334, -12.436, 19.522], [-14.401, -11.118, 19.522], [-8.321, -15.074, 19.522], [-13.388, -13.755, 19.522], [-13.894, -6.502, 19.522], [-9.841, -5.183, 19.522], [-5.788, -3.865, 19.522], [-12.881, -9.14, 19.522], [-8.828, -7.821, 19.522], [-11.868, -11.777, 19.522], [-7.814, -10.458, 19.522], [-10.854, -14.414, 19.522], [-6.801, -13.096, 19.522], [-13.388, -7.821, 21.542], [-9.334, -6.502, 21.542], [-14.401, -5.183, 21.542], [-12.374, -10.458, 21.542], [-8.321, -9.14, 21.542], [-11.361, -13.096, 21.542], [-7.308, -11.777, 21.542], [-10.348, -3.865, 21.542], [-6.294, -14.414, 21.542], [-11.868, -5.843, 21.542], [-7.814, -4.524, 21.542], [-12.881, -15.074, 21.542], [-10.854, -8.48, 21.542], [-6.801, -7.162, 21.542], [-9.841, -11.118, 21.542], [-5.788, -9.799, 21.542], [-8.828, -13.755, 21.542], [-13.894, -12.436, 21.542]]}, "structure_relaxed_by_DFT": {"cell_angstrom": [[-9.12, 0.0, 0.0], [0.0, -11.868, 0.0], [0.0, 0.0, 27.042]], "elements": ["Si", "Si", "Si", "Si", "Pt", "Pt", "Pt", "Pt", "Pt", "Pt", "Pt", "Pt", "Si", "Si", "Si", "Si", "Si", "Si", "Si", "Si", "Pt", "Pt", "Pt", "Pt", "Pt", "Pt", "Pt", "Pt", "Si", "Si", "Si", "Si", "Si", "Si", "Si", "Si", "Pt", "Pt", "Pt", "Pt", "Pt", "Pt", "Pt", "Pt", "Si", "Si", "Si", "Si", "Si", "Si", "Si", "Si", "Pt", "Pt", "Pt", "Pt", "Pt", "Pt", "Pt", "Pt", "Si", "Si", "Si", "Si", "Al", "Al", "Al", "Al", "Al", "Al", "Al", "Al", "Al", "Ni", "Ni", "Ni", "Ni", "Ni", "Ni", "Ni", "Ni", "Ni", "Al", "Al", "Al", "Al", "Al", "Al", "Al", "Al", "Al", "Ni", "Ni", "Ni", "Ni", "Ni", "Ni", "Ni", "Ni", "Ni", "Al", "Al", "Al", "Al", "Al", "Al", "Al", "Al", "Al", "Ni", "Ni", "Ni", "Ni", "Ni", "Ni", "Ni", "Ni", "Ni", "Al", "Al", "Al", "Al", "Al", "Al", "Al", "Al", "Al", "Ni", "Ni", "Ni", "Ni", "Ni", "Ni", "Ni", "Ni", "Ni"], "positions_angstrom": [[-1.328, -2.23, 5.5], [-1.328, -8.164, 5.5], [-5.888, -0.741, 5.501], [-5.888, -6.675, 5.501], [-3.506, -1.153, 5.881], [-3.506, -7.087, 5.881], [-8.067, -1.817, 5.883], [-8.067, -7.752, 5.883], [-4.966, -4.889, 6.846], [-4.966, -10.823, 6.846], [-0.406, -4.015, 6.846], [-0.406, -9.949, 6.846], [-2.42, -5.294, 6.981], [-2.42, -11.229, 6.981], [-6.98, -3.608, 6.982], [-6.98, -9.543, 6.982], [-8.96, -0.367, 7.447], [-8.96, -6.301, 7.447], [-4.399, -2.604, 7.444], [-4.399, -8.538, 7.444], [-6.331, -1.231, 8.015], [-6.331, -7.165, 8.015], [-1.772, -1.738, 8.015], [-1.772, -7.672, 8.015], [-7.828, -4.789, 8.986], [-7.828, -10.723, 8.986], [-3.268, -4.112, 8.986], [-3.268, -10.047, 8.986], [-5.278, -5.445, 9.333], [-5.278, -11.379, 9.333], [-0.718, -3.456, 9.333], [-0.718, -9.39, 9.333], [-7.208, -2.546, 9.793], [-7.208, -8.45, 9.787], [-2.672, -0.452, 9.786], [-2.685, -6.423, 9.793], [-0.055, -1.145, 10.079], [-0.039, -7.125, 10.19], [-4.67, -1.844, 10.087], [-4.67, -7.71, 10.282], [-1.528, -4.81, 11.115], [-1.62, -10.628, 11.151], [-6.174, -4.247, 11.184], [-6.065, -10.052, 11.17], [-8.066, -5.709, 11.74], [-8.126, -11.375, 11.537], [-3.561, -3.474, 11.503], [-3.561, -9.285, 11.748], [-5.521, -0.598, 11.979], [-5.48, -6.511, 12.285], [-0.94, -2.418, 11.956], [-0.89, -8.233, 12.175], [-2.952, -1.23, 12.164], [-2.964, -7.07, 12.577], [-7.542, -1.784, 12.228], [-7.369, -7.55, 13.249], [-4.426, -4.64, 13.363], [-4.338, -10.922, 13.315], [-8.947, -4.043, 13.257], [-9.094, -10.084, 13.335], [-1.953, -5.148, 13.544], [-1.9, -11.546, 13.556], [-6.499, -3.276, 13.651], [-6.648, -9.877, 13.541], [-11.468, -7.201, 15.2], [-7.448, -5.83, 15.198], [-12.405, -4.474, 15.58], [-10.444, -9.816, 15.478], [-6.267, -8.374, 15.482], [-9.268, -12.376, 15.387], [-14.516, -11.136, 15.524], [-8.388, -15.057, 15.506], [-13.412, -13.783, 15.36], [-14.004, -6.41, 15.432], [-9.938, -5.182, 15.477], [-5.777, -3.882, 15.601], [-12.901, -9.186, 15.452], [-8.951, -7.9, 15.414], [-12.04, -11.786, 15.495], [-7.761, -10.454, 15.514], [-10.853, -14.314, 15.411], [-6.764, -13.259, 15.359], [-13.406, -7.799, 17.376], [-9.352, -6.52, 17.392], [-14.403, -5.215, 17.483], [-12.422, -10.433, 17.46], [-8.354, -9.115, 17.438], [-11.37, -13.082, 17.423], [-7.313, -11.803, 17.428], [-10.377, -3.832, 17.44], [-6.339, -14.402, 17.466], [-11.815, -5.864, 17.422], [-7.854, -4.564, 17.394], [-12.944, -15.047, 17.462], [-10.9, -8.449, 17.373], [-6.86, -7.108, 17.402], [-9.833, -11.104, 17.446], [-5.872, -9.773, 17.45], [-8.868, -13.724, 17.433], [-13.882, -12.454, 17.425], [-11.371, -7.15, 19.443], [-7.318, -5.831, 19.443], [-12.384, -4.512, 19.443], [-10.358, -9.787, 19.443], [-6.304, -8.468, 19.443], [-9.344, -12.424, 19.443], [-14.411, -11.106, 19.443], [-8.331, -15.062, 19.443], [-13.398, -13.743, 19.443], [-13.904, -6.49, 19.443], [-9.851, -5.172, 19.443], [-5.798, -3.853, 19.443], [-12.891, -9.128, 19.443], [-8.838, -7.809, 19.443], [-11.878, -11.765, 19.443], [-7.824, -10.446, 19.443], [-10.864, -14.403, 19.443], [-6.811, -13.084, 19.443], [-13.398, -7.809, 21.463], [-9.344, -6.49, 21.463], [-14.411, -5.172, 21.463], [-12.384, -10.446, 21.463], [-8.331, -9.128, 21.463], [-11.371, -13.084, 21.463], [-7.318, -11.765, 21.463], [-10.358, -3.853, 21.463], [-6.304, -14.403, 21.463], [-11.878, -5.831, 21.463], [-7.824, -4.512, 21.463], [-12.891, -15.062, 21.463], [-10.864, -8.468, 21.463], [-6.811, -7.15, 21.463], [-9.851, -11.106, 21.463], [-5.798, -9.787, 21.463], [-8.838, -13.743, 21.463], [-13.904, -12.424, 21.463]]}, "notes_on_the_results": {"warnings": ["By PET-MAD's energies of known phases, these two would react, by 0.11 eV an atom. This is their contact before any new phase has grown."]}, "run_times": ["search of a film's placings with PET-MAD (136 atoms): 126 s on 16 vCPUs (AMD EPYC).", "r²SCAN+rVV10 relaxation of a slab, 5 runs (64 to 136 atoms): 98 to 761 s each on 16 vCPUs (Intel Xeon)."]}